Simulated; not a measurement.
{"formula": "Cs3Sr2UTe6", "space_group": "C2/m", "property": "refractive index and optical absorption", "method": {"name": "r²SCAN+rVV10 by independent particles, moved to HSE06's gap, without excitons, local fields, phonons or spin–orbit coupling", "program": "dft", "known_error": "We have no test on magnets, and in our tests on 54 other crystals with direct gaps over 1.2 eV, it missed the refractive index measured below the gap by 3% on average."}, "notes": ["Spin–orbit coupling, which is left out, splits a partly filled f shell, and may change the gap and this spectrum markedly.", "The onsets share the error of HSE06's gap. We have no test on such magnets, and in our tests on four magnetic dioxides of actinides HSE06 missed the measured gap by 0.3 eV on average.", "The remaining notes are on the crystal's structure and ground state.", "A partly filled 5f shell has several states in r²SCAN, and a calculation can end in one that is up to 0.1 eV per atom above the lowest, with another gap and another ranking of the magnetic orders.", "The ground state's moments on uranium are the spins alone, without the orbital moments that spin–orbit coupling brings. The real moments on uranium, and their order, may be quite different, or they may vanish.", "With moments on an open 5f shell, the gap in r²SCAN+rVV10 was typically one to two thirds of HSE06's in our tests, both without spin–orbit coupling, which may narrow them.", "r²SCAN+rVV10 can choose the wrong magnetic order, or give one to a crystal that really has none."], "values": {"refractive_index_at_long_wavelengths": 2.43, "electronic_permittivity": 5.89, "refractive_index_at_589_nm": 2.41, "refractive_index_at_589_nm_by_polarisation": {"at 29° from a": 2.26, "at 25° from c": 2.42, "at 34° from b": 2.55}, "birefringence_at_long_wavelengths": 0.085, "birefringence_at_589_nm": 0.291, "abbe_number": null, "onset_of_direct_absorption_at_1_per_μm_eV": 1.61, "onset_above_band_gap_eV": 0.08, "onset_of_direct_absorption_at_10_per_μm_eV": 1.77, "direct_absorption_at_589_nm_per_μm": 7.5, "efficiency_of_an_ideal_solar_cell_0.5_μm_thick_by_direct_absorption_percent": 29.0}, "structure": {"cell": {"a": 8.166, "b": 14.097, "c": 9.206, "beta": 107.03}, "sites": [["Cs", "2a", 0, 0, 0], ["Cs", "4g", 0, 0.3224, 0], ["Sr", "4h", 0, 0.1651, 0.5], ["U", "2d", 0, 0.5, 0.5], ["Te", "4i", 0.2643, 0, 0.7006], ["Te", "8j", 0.2169, 0.3475, 0.6948]], "relaxed_in": "r²SCAN+rVV10", "starting_structure": "a calculated one from the Alexandria database"}, "ground_state": {"method": "r²SCAN+rVV10", "program": "dft", "energy_above_hull_meV_per_atom": 6, "magnetic_order": "antiferromagnetic"}, "notes_on_the_results": {"notes": ["Every transition is moved up by 0.48 eV, which makes the least direct gap 1.56 eV, as in HSE06. The band gap in HSE06 is 1.54 eV, and without phonons nothing is absorbed between the two.", "The transition across r²SCAN+rVV10's least direct gap is weak: its Kane energy 2|p|²/m is 0.02 eV, as a mean over polarisations. The first transition at that point whose mean Kane energy is 1 eV or more lies 1.85 eV higher.", "The polarisations' onsets lie close together: their spread, from where one reaches 1 per μm to where all do, is 0.07 eV.", "Up to 9 eV, the mean ε₂, smoothed by 0.1 eV, has peaks of 3.1 at 1.9 eV, 3.5 at 3.0 eV, 5.8 at 4.0 eV and 7.1 at 6.9 eV.", "Light of 589 nm lies above the direct gap, so the index there is the real part of a complex one, which we haven't tested and which can change fast with the wavelength. The mean index doesn't rise from 656 nm to 486, where it is 2.57 and 2.51, so it has no Abbe number.", "Sunlight (AM1.5G) offers 27.7 mA/cm² above the band gap of 1.54 eV, of which a film 500 nm thick on a mirror, with no reflection at its front, absorbs 25.5. With only the radiative loss of a perfect absorber with that gap, a film's efficiency would be 29.0%.", "In a magnet one shift for all transitions is crude, and those within an ion's own shell, which colour many such crystals, are missing. With uranium, spin–orbit coupling could lower the edge by anything from almost nothing to about 1.2 eV, and no value from this spectrum is corrected for that. If p, d or f levels of uranium and Te form a band edge, spin–orbit coupling mixes them, which can brighten a weak or forbidden transition, though not one that parity forbids. r²SCAN+rVV10 misplaces the f levels of uranium, so the transitions from or to them are unreliable."]}, "run_times": {"this_property": ["HSE06 single point with band energies (24 atoms, 6 k-points, bands at 8 k-points, spin-polarised): 24 min on 32 vCPUs (Intel Xeon).", "PBEsol+U single point, 2 runs (24 atoms, 4 k-points, spin-polarised): 34 to 96 s each on 4 vCPUs (Intel Xeon).", "PBEsol+U search for the lowest filling of the orbitals (24 atoms, 4 k-points, spin-polarised, light settings): 4.6 min on 4 vCPUs (Intel Xeon).", "HSE06 single point with band energies, with its SCF unconverged, 2 runs (24 atoms, 6 k-points, bands at 8 k-points, spin-polarised): 4.9 to 12 min each on 32 vCPUs (Intel Xeon).", "r²SCAN+rVV10 single point with independent-particle optics, 2 runs (24 atoms, 48 k-points, spin-polarised): 4.9 min (1 k-point for the optics, 87 empty bands) and 72 min (211 empty bands, k·p interpolation between the k-points) on 16 vCPUs.", "Together these used 43 vCPU-hours."]}}